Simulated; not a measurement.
{"material": "amorphous Zn₅₆In₂₄Si₂₀ oxide", "nominal_atomic_percent": {"In": 10.34, "O": 56.9, "Si": 8.62, "Zn": 24.14}, "how_its_cells_were_made": "The learned potential PET-MAD-S 1.6 cooled 6 melts of about 98 atoms (starting temperature 3500 to 3900 K) at 76 to 85 K/ps, with its pressure corrected to DFT's, to 45% of their starting temperature, and then to 300 K in a few ps. VASP, in r²SCAN+rVV10 without spin, then relaxed each glass's atoms and volume at 0 K. Springs kept the hot anions from pairing. So fast a quench leaves more disorder than a real glass has, and the composition may really crystallise or unmix.", "cell": "Number 2 of 6. One cell's values scatter about the glass's.", "atoms_in_the_cell": {"In": 10, "O": 55, "Si": 8, "Zn": 24}, "structure": {"method": "A learned potential's quench, last relaxed in r²SCAN+rVV10 by our DFT code.", "cubic_cell_side_angstrom": 10.615, "positions_angstrom": {"In": [[7.76, 0.59, 2.27], [7.86, 4.99, 8.9], [0.32, 5.87, 2.13], [5.44, 9.29, 1.14], [4.86, 10.53, 4.61], [9.21, 3.1, 6.32], [2.45, 9.49, 9.26], [1.55, 4.49, 9.87], [7.89, 10.29, 6.06], [0.61, 2.48, 2.04]], "O": [[8.35, 4.19, 4.69], [2.96, 2.83, 9.29], [6.43, 1.23, 5.95], [3.9, 0.07, 8.48], [2.69, 7.07, 5.75], [2.02, 6.81, 2.69], [2.03, 7.66, 8.49], [7.04, 10.53, 0.42], [6.63, 7.98, 2.26], [8.48, 8.29, 5.73], [7.34, 9.97, 8.11], [5.7, 8.37, 9.81], [9.66, 3.77, 8.33], [4.9, 3.09, 1.06], [10.56, 6.74, 6.31], [4.58, 2.95, 6.57], [7.63, 2.61, 2.59], [0.35, 6.0, 0.03], [9.41, 7.17, 2.82], [5.35, 4.32, 4.4], [4.16, 1.87, 4.2], [9.53, 9.2, 10.51], [0.79, 9.22, 4.87], [9.15, 1.23, 9.13], [9.42, 8.17, 8.16], [5.9, 1.99, 8.58], [0.34, 2.78, 10.39], [9.48, 1.04, 6.25], [8.12, 6.72, 10.17], [5.39, 9.23, 6.1], [0.86, 1.94, 4.0], [7.16, 3.61, 7.0], [1.93, 1.74, 6.29], [5.62, 0.24, 2.64], [6.01, 4.75, 9.8], [2.49, 1.31, 1.68], [2.18, 5.13, 7.91], [1.04, 9.98, 7.62], [8.27, 3.38, 10.4], [6.14, 6.8, 4.84], [0.42, 3.91, 5.74], [9.88, 4.07, 2.52], [4.53, 6.68, 7.84], [1.84, 4.17, 1.47], [9.8, 0.87, 1.47], [8.06, 6.08, 7.12], [3.25, 5.99, 10.05], [2.74, 3.87, 4.86], [0.6, 9.34, 1.97], [8.26, 9.99, 3.87], [3.53, 9.36, 3.56], [1.01, 0.02, 10.29], [3.35, 9.07, 0.62], [4.68, 6.12, 1.55], [7.4, 5.11, 2.33]], "Si": [[6.08, 2.39, 7.02], [10.49, 10.16, 0.79], [4.28, 3.3, 4.95], [9.52, 2.72, 9.6], [1.49, 2.83, 5.17], [3.07, 6.4, 8.44], [8.34, 3.98, 3.09], [9.13, 7.27, 6.81]], "Zn": [[10.06, 7.35, 9.8], [9.99, 10.22, 8.51], [6.9, 5.18, 5.61], [3.67, 4.53, 1.59], [2.41, 10.04, 2.2], [1.47, 5.53, 6.11], [4.65, 7.37, 5.98], [5.4, 9.5, 8.06], [3.19, 1.67, 7.69], [7.68, 8.63, 9.58], [0.65, 0.27, 5.81], [2.27, 8.03, 4.13], [5.32, 6.5, 10.09], [8.03, 6.87, 1.47], [4.8, 3.25, 9.67], [1.22, 8.26, 6.64], [5.67, 6.08, 3.13], [6.73, 3.77, 0.97], [2.17, 1.58, 10.44], [3.05, 7.21, 1.15], [10.04, 8.86, 3.58], [4.36, 1.7, 2.23], [7.44, 8.09, 4.03], [7.23, 0.85, 9.41]]}}, "density": {"method": "The volume that VASP's r²SCAN+rVV10 gave after the learned potential's quench.", "known_error": "It was 4% from the measured density (root mean square) in 45 oxide glasses and dense films.", "g_per_cm3": 5.31}, "thermal_conductivity": {"method": "Calculated by the harmonic theory of Allen and Feldman, in r²SCAN+rVV10 without spin, by our plane-wave PAW DFT code. That relaxed the cell's atoms again at its volume, to 0.003 eV/Å, and found its force constants by perturbation theory, at 500 eV and Γ. They were interpolated to 4×4×4 wavevectors, with the long-ranged forces of the Born charges. A mode's diffusivity sums its couplings to the others by the heat flux, and we gave that sum's delta function a Gaussian's standard deviation of 1.1 meV, which is four spacings of the lower half of the modes. The modes have Bose–Einstein statistics, and the structure is frozen at every temperature. Anharmonicity, the long free paths of sound waves, any electrons' heat and a film's interfaces are left out.", "known_error": "It usually reads low, and it failed its check on films. For about 55 bulk oxide glasses at room temperature, it gave a median 0.8 of the measured value, and 0.65 to 1.1 for eight in ten. About a quarter of those were measured as diffusivities, which we multiplied by our own heat capacities. For 19 oxide and nitride films the median was 0.8 too, but that range was 0.5 to 1.6, and it predicted the changes between one laboratory's films no better than assuming none. In–Zn and In–Ga–Zn oxides read 0.45 to 0.75, and no oxide of Hf or Zr could be checked. Other temperatures are nearly unchecked, and the cold values can be much lower still, as Si₃N₄'s was at 100 K.", "at_300_k_w_per_m_k": 0.714, "along_x_y_and_z_at_300_k_w_per_m_k": [0.738, 0.699, 0.707], "by_temperature_w_per_m_k": {"100 K": 0.433, "150 K": 0.551, "200 K": 0.628, "250 K": 0.679, "300 K": 0.714, "400 K": 0.759, "500 K": 0.783, "600 K": 0.798}}, "dielectric_response": {"method": "Perturbation theory in r²SCAN+rVV10 by our DFT code, on a shifted 2×2×2 mesh, with the ions' part from the harmonic modes at Γ. One soft mode can dominate that part in a cell.", "known_error": "These weren't themselves checked against measurements. In 356 oxide cells both constants were a median 2% above those of a method in VASP, whose static constant erred by about 25% against measured oxides. That one was 1.6 to 1.8 times too high for five of nine films with much La or Zr, and only 0.4 to 0.6 of the four highest measured constants, those of Nb₂O₅, SrTa₂O₆, LaLuO₃ and a bismuth borate.", "electronic_dielectric_constant": 3.75, "static_dielectric_constant": 13.2, "mean_born_charges_e": {"In": 3.2, "O": -1.97, "Si": 3.21, "Zn": 2.11}}, "run_times": ["r²SCAN+rVV10 relaxation, perturbation theory with a field and Allen–Feldman sums in our DFT code (97 atoms): 563 s on 16 vCPUs (AMD EPYC)."]}